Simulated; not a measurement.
{"formula": "Ag4As", "space_group": "I4/m", "property": "plasma frequency and Fermi velocity", "method": {"name": "r²SCAN", "program": "The DFT code and BoltzTraP2 26.3.1", "known_error": "In our tests on 28 metals, its plasma frequencies missed the measured ones by 13% in the median and were mostly too high, most of all in the magnets Fe and FeSn, at 1.7 and 2.6 times the measured."}, "notes": ["BoltzTraP2 interpolated the bands from 791 irreducible k-points. The sums over the Fermi surface are at 300 K, without spin–orbit coupling. The plasma frequency is Drude's, unscreened. All electrons are taken to have one mean free path λ, which isn't calculated. Correlations that make electrons heavier are left out."], "values": {"plasma_frequency_eV": 4.87, "rms_fermi_velocity_1e5_m_per_s": 6.82, "resistivity_times_mean_free_path_1e-16_ohm_m2": 15.9, "lowest_plasma_frequency_eV": 4.17, "highest_plasma_frequency_eV": 5.18, "resistivity_times_mean_free_path_along_best_axis_1e-16_ohm_m2": 14.7, "resistivity_times_mean_free_path_along_worst_axis_1e-16_ohm_m2": 18.8}, "structure": {"cell": {"a": 6.547, "c": 4.124}, "sites": [["Ag", "8h", 0.197, 0.3973, 0], ["As", "2a", 0, 0, 0]], "relaxed_in": "r²SCAN", "starting_structure": "a calculated one from the Alexandria database"}, "ground_state": {"method": "r²SCAN", "program": "dft", "energy_above_hull_meV_per_atom": 88, "magnetic_order": "none"}, "notes_on_the_results": {"notes": ["The plasma frequency is 5.18 eV in the ab plane and 4.17 along c, with a root mean square of 4.87. On their own k-mesh, these sums have 0.35 states per eV and atom at the Fermi level.", "The resistivity times λ is 14.7 × 10⁻¹⁶ Ω m² in the ab plane and 18.8 along c, with a harmonic mean of 15.9."]}, "run_times": {"this_property": ["r²SCAN single point with band energies, 4 runs (5 atoms, 500 k-points): from 12 s (bands at 125 k-points) to 19 s (bands at 320 k-points) on 4 vCPUs (AMD EPYC), summing to 65 s.", "r²SCAN single point with band energies (5 atoms, 500 k-points, bands at 791 k-points): 9 s on 16 vCPUs (AMD EPYC).", "BoltzTraP2, band interpolation and Boltzmann transport, 3 runs (5 atoms, 3 bands): from 9 s (352 irreducible k-points) to 10 s (125 irreducible k-points) on 4 vCPUs (AMD EPYC), summing to 28 s.", "Together these used 8.6 vCPU-minutes."]}}